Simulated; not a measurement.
{"formula": "ZrIrAl5", "space_group": "P4/mmm", "property": "relaxed structure and formation energy", "method": {"name": "r²SCAN", "program": "dft", "known_error": "On alloys and other crystals with few anions or none in our tests, it missed measured formation enthalpies by 0.05 eV per atom and volumes by 1.5% on average. Its competing phases and elements may have used any of our builds. Put on one zero, their energies agreed within 0.13 meV per atom in nine of ten, but about one magnetic run in fifty ended in another state."}, "notes": ["A learned potential took the relaxation's first steps, and DFT finished it. No distortion of lower symmetry was looked for, except any that an order of spins or orbitals brings, so the crystal may be unstable against one.", "The values with spin–orbit coupling rest on a further run, with no atom moved. All the others leave it out.", "The hull is built from a list of measured and predicted phases of these elements, in the same method. Most of those were relaxed by a learned potential and then loosely by DFT, which in a few left the potential's cell as it was.", "In our tests the cohesive energies of 22 transition metals missed by 0.4 eV per atom on average, and a compound carries its elements' errors in proportion.", "The states at the Fermi level are averaged over about 0.1 eV.", "A label such as Al1 counts that element's sites, in the structure's order.", "The formation energy is relative to ω-Zr (lower in r²SCAN than its usual form), fcc Ir and fcc Al.", "Our list of phases has no other structure of this formula, so none was compared."], "values": {"formation_energy_eV_per_atom": -0.691, "energy_above_hull_meV_per_atom": 20, "cohesive_energy_eV_per_atom": 5.09, "band_gap_eV": 0.0, "states_at_fermi_level_per_eV_per_atom": 0.31, "unenhanced_sommerfeld_coefficient_mJ_per_K2_per_mol_of_atoms": 0.74, "density_g_per_cm3": 5.84, "volume_Å3_per_atom": 16.99, "magnetic_order": "none", "formation_energy_with_spin_orbit_eV_per_atom": -0.685, "band_gap_with_spin_orbit_eV": 0.0, "states_at_fermi_level_with_spin_orbit_per_eV_per_atom": 0.33, "dimensions_of_bonding": 3, "is_polar": false, "nearest_neighbours_Å": {"Ir–Al": 2.5, "Al–Al": 2.72, "Zr–Al": 2.91}, "neighbours": {"Zr": "12 Al (8 at 2.91 and 4 at 2.97 Å) and 2 Ir at 3.38 Å", "Ir": "8 Al at 2.50 Å and 2 Zr at 3.38 Å", "Al1": "8 Al at 2.91 Å and 4 Zr at 2.97 Å [cuboctahedron]", "Al2": "2 Ir at 2.50 Å, 7 Al (1 at 2.72, 2 at 2.91 and 4 at 2.97 Å) and 2 Zr at 2.91 Å"}, "lowest_mixture_of_other_formulas": [{"formula": "ZrAl3", "space_group": "I4/mmm", "share_of_atoms": 0.381, "formation_energy_eV_per_atom": -0.525, "structure_is_from": "the Materials Project"}, {"formula": "Zr2Ir3Al9", "space_group": "Cmcm", "share_of_atoms": 0.333, "formation_energy_eV_per_atom": -0.897, "structure_is_by_analogy": true}, {"formula": "IrAl3", "space_group": "P6_3/mmc", "share_of_atoms": 0.286, "formation_energy_eV_per_atom": -0.742, "structure_is_from": "the Materials Project"}], "energy_above_that_mixture_meV_per_atom": 20}, "structure": {"cell": {"a": 4.194, "c": 6.761}, "sites": [["Zr", "1a", 0, 0, 0], ["Ir", "1b", 0, 0, 0.5], ["Al", "1c", 0.5, 0.5, 0], ["Al", "4i", 0, 0.5, 0.2986]], "relaxed_in": "r²SCAN", "before_relaxation": {"source": "a calculated one from the Alexandria database", "space_group": "P4/mmm", "cell": {"a": 4.213, "c": 6.795}, "sites": [["Zr", "1a", 0, 0, 0], ["Ir", "1b", 0, 0, 0.5], ["Al", "1c", 0.5, 0.5, 0], ["Al", "4i", 0, 0.5, 0.2967]]}}, "notes_on_the_results": {"notes": ["The relaxed crystal is itself among the listed phases, one from Alexandria.", "No lower state came from starting with parallel or opposed spins."]}, "run_times": {"relaxation_and_ground_state": ["The learned potential PET-MAD, first guess at the structure, which DFT may not use (7 atoms): 14 s on 4 vCPUs (Intel Xeon).", "r²SCAN single point, 10 runs: from 5 s (7 atoms, 72 k-points, spin-polarised) to 20 s (14 atoms, 144 k-points, spin-polarised, light settings) on 4 vCPUs (AMD EPYC), summing to 90 s.", "r²SCAN relaxation (7 atoms, 384 k-points, 4 steps): 6 s on 4 vCPUs (AMD EPYC).", "r²SCAN single point with band energies (7 atoms, 384 k-points, bands at 186 k-points): 11 s on 4 vCPUs (AMD EPYC).", "r²SCAN single point with density of states (7 atoms, 245 k-points, 1,960-point k-mesh for the density of states): 11 s on 4 vCPUs (AMD EPYC).", "r²SCAN+SOC single point with density of states (7 atoms, 245 k-points, 1,960-point k-mesh for the density of states): 10 s on 16 vCPUs (AMD EPYC).", "Together these used 11 vCPU-minutes."]}}